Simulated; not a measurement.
{"formula": "CsFePO4·6H2O", "space_group": "Imm2", "property": "orbital make-up of the electronic states", "method": {"name": "r²SCAN+U (U = 2.5 eV on Fe), with Löwdin's projections of the states", "program": "our DFT code", "known_error": "In our tests on eleven compounds of Cr to Ni, VASP's U, which acts on other orbitals than our DFT code's, gave the d states 1 to 9 points more of the valence edge, in one made the lowest empty state another band's, and moved the d states' centre up by up to 0.4 eV and the anion's p down by up to 0.6 in the five where those were compared, while another choice of orbitals often changes a share by 10 to 60% of itself."}, "notes": ["Our DFT code projects the states on free atoms' orbitals, made orthogonal by Löwdin's method, and our own script averages over energy, so counts and shares are approximate.", "A shell's centre is the mean energy of the middle 80% of its filled states, over all its element's atoms, and its marks are the means around their 10% and 90% points. Its count includes its share of the bonds, so a formally empty shell has one too.", "What a shell has below the lowest energy that is counted, as in the 2s bands of N, O and F, is left out, so its count can be short.", "Energies are from the valence-band top, and states are counted down to −12 eV, or −17 for Cs 5p. A shell may have gaps between its marks, so its centre is a mean and needn't be a level. Weight in a distant band can pull a mark far out, and the centre too.", "The U lowers the filled states of the shell that it acts on and raises the empty ones, so these figures depend on its size.", "The shares of the highest filled and the lowest empty state are means over any states that are degenerate with them. Those within 0.3 eV can differ, since a flatter band nearby can outweigh that state.", "The empty d shell of Cs isn't projected on, so the other atoms' shares take in part of that weight.", "These states are calculated without spin–orbit coupling, which would split Cs 5p.", "The remaining notes are on the crystal's structure and ground state.", "In our tests on oxides, the gap in r²SCAN with a U missed measured ones by 0.5 eV on average, and was about as often too wide as too narrow.", "r²SCAN+U can choose the wrong magnetic order, or give one to a crystal that really has none.", "With a U, an order of the d orbitals can distort a crystal far more than it really does."], "caution": "Some of these results are doubtful; see the notes after them.", "structure": {"cell": {"a": 6.942, "b": 7.243, "c": 10.116}, "sites": [["Cs", "2a", 0, 0, 0], ["Fe", "2b", 0, 0.5, 0.2661], ["H", "4c", 0.3834, 0, 0.4954], ["H", "4d", 0, 0.3842, 0.5258], ["H", "8e", 0.1732, 0.1992, 0.6993], ["H", "8e", 0.215, 0.1833, 0.3159], ["P", "2a", 0, 0, 0.4976], ["O", "2b", 0, 0.5, 0.0518], ["O", "2b", 0, 0.5, 0.4739], ["O", "4c", 0.1814, 0, 0.4088], ["O", "4d", 0, 0.174, 0.5862], ["O", "8e", 0.2268, 0.3032, 0.269]], "relaxed_in": "r²SCAN+U (U = 2.5 eV on Fe)", "starting_structure": "a calculated one from the Materials Project"}, "values": {"filled_shells": {"Cs 5p": {"electrons_per_atom": 6.0, "centre_eV": -8.44, "lower_mark_eV": -8.5, "upper_mark_eV": -8.4}, "Fe 3d": {"electrons_per_atom": 6.2, "centre_eV": -3.19, "lower_mark_eV": -6.4, "upper_mark_eV": -0.3}, "H 1s": {"electrons_per_atom": 0.4, "centre_eV": -8.98, "lower_mark_eV": -10.0, "upper_mark_eV": -5.9}, "P 3p": {"electrons_per_atom": 1.1, "centre_eV": -6.31, "lower_mark_eV": -8.5, "upper_mark_eV": -4.6}, "O 2p": {"electrons_per_atom": 5.1, "centre_eV": -5.07, "lower_mark_eV": -9.3, "upper_mark_eV": -2.5}}, "shares_within_0.3_eV_of_the_valence_band_top_percent": {"Fe 3d": 93, "O 2p": 6, "H 1s": 1, "the rest": 1}, "shares_within_0.3_eV_of_the_conduction_band_bottom_percent": {"Fe 3d": 16, "H 1s": 11, "O 2p": 2, "the rest": 71}, "shares_of_the_highest_filled_state_percent": {"Fe 3d": 93, "O 2p": 6, "the rest": 1}, "shares_of_the_lowest_empty_state_percent": {"H 1s": 12, "the rest": 88}, "other_spins_edge_below_the_valence_band_top_eV": 1.51, "other_spins_edge_above_the_conduction_band_bottom_eV": 0.08, "top_and_bottom_have_opposite_spins": true}, "ground_state": {"method": "r²SCAN+U", "program": "our DFT code", "energy_above_hull_meV_per_atom": 0, "magnetic_order": "ferromagnetic", "kind_of_order_is_decided_in_this_method": false}, "notes_on_the_results": {"notes": ["The highest energy at which Cs 5p holds most of the states is −8.35 eV, with no empty range between that and the next filled states.", "The rest of the states lies in shells that aren't named, such as most elements' outer s, or in no orbital, as between the atoms. At the conduction-band bottom it is so large that the named shells are a poor description. Most metals' empty p shells aren't projected on, so their neighbours' counts and shares take in part of that weight.", "The remaining notes are on the crystal's structure and ground state.", "The crystal's relaxation began in space group F-43m with 25 atoms in the primitive cell, and didn't keep that symmetry.", "The lowest calculated mixture of competing phases rests on the fitted energy of Fe, with which that metal's compounds are usually off by 0.1 eV for each of its atoms, and seldom by over 0.3. Alloys and other metal-rich compounds of Fe are left out in r²SCAN+U, and one of them might lower the mixture.", "The magnetic order is undecided, since the lowest states are too close to rank with confidence.", "The electrons with a U may settle in several states, and this is the lowest that a search found in this cell."]}, "run_times": {"this_property": ["Our DFT code, r²SCAN+U single point with density of states (25 atoms, 5×5×5 k-mesh, 11×11×11 k-mesh for the density of states, spin-polarised): 99 s on 16 vCPUs (AMD EPYC)."]}}